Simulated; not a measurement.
{"formula": "HfGe2O6", "space_group": "C2/c", "property": "infrared spectrum", "method": {"name": "r²SCAN, from the harmonic vibrations at Γ and the Born charges", "program": "dft", "known_error": "In our tests of r²SCAN on 200 measured infrared and Raman lines of 41 crystals, half of the frequencies were within 1.6% and nine in ten within 7%, soft ones worst, but no intensity was compared with a measurement."}, "notes": ["By symmetry, the optical modes are 13Ag + 14Bg, seen in Raman spectra alone; and 12Au + 12Bu, seen in infrared spectra alone.", "The lines are at their harmonic, transverse frequencies. Stability away from Γ wasn't calculated. Intensities are areas, averaged over directions and for a mole of the formula as it's written. A relative one has the largest as 100, and is null where symmetry forbids the line. Brackets give the direction of the field that is absorbed. Only the main shares of the kinetic energy are given. A line with no motion named may still stretch bonds.", "The values leave out spin–orbit coupling.", "The remaining notes are on the crystal's structure and ground state.", "The gap in r²SCAN is typically 20 to 30% too narrow, by our tests."], "caution": "Some of these results are doubtful; see the notes after them.", "values": {"infrared_active_lines": 24, "strongest_line_cm-1": 672, "its_intensity_km_per_mol": 1348, "total_intensity_km_per_mol": 7150, "highest_polar_longitudinal_frequency_cm-1": 996, "lines": [{"frequency_cm-1": 57, "symmetry": "Bu (⊥ b)", "relative_intensity": 0, "raman_active": false, "kinetic_energy": "O 78%"}, {"frequency_cm-1": 62, "symmetry": "Bg", "relative_intensity": null, "raman_active": true, "kinetic_energy": "Ge 56%, O 35%"}, {"frequency_cm-1": 83, "symmetry": "Ag", "relative_intensity": null, "raman_active": true, "kinetic_energy": "O 73%, Ge 27%"}, {"frequency_cm-1": 104, "symmetry": "Ag", "relative_intensity": null, "raman_active": true, "kinetic_energy": "O 49%, Ge 47%"}, {"frequency_cm-1": 107, "symmetry": "Bg", "relative_intensity": null, "raman_active": true, "kinetic_energy": "Hf 74%, O 18%"}, {"frequency_cm-1": 124, "symmetry": "Ag", "relative_intensity": null, "raman_active": true, "kinetic_energy": "Hf 65%, Ge 27%"}, {"frequency_cm-1": 130, "symmetry": "Au (∥ b)", "relative_intensity": 3, "raman_active": false, "kinetic_energy": "Ge 36%, Hf 32%, O 32%"}, {"frequency_cm-1": 141, "symmetry": "Bu (⊥ b)", "relative_intensity": 1, "raman_active": false, "kinetic_energy": "Ge 38%, Hf 33%, O 29%"}, {"frequency_cm-1": 153, "symmetry": "Ag", "relative_intensity": null, "raman_active": true, "kinetic_energy": "Ge 50%, O 40%"}, {"frequency_cm-1": 153, "symmetry": "Bg", "relative_intensity": null, "raman_active": true, "kinetic_energy": "Hf 75%, Ge 17%"}, {"frequency_cm-1": 167, "symmetry": "Bu (⊥ b)", "relative_intensity": 5, "raman_active": false, "kinetic_energy": "O 36%, Ge 33%, Hf 30%"}, {"frequency_cm-1": 197, "symmetry": "Au (∥ b)", "relative_intensity": 1, "raman_active": false, "kinetic_energy": "O 84%, Ge 16%"}, {"frequency_cm-1": 208, "symmetry": "Bu (⊥ b)", "relative_intensity": 15, "raman_active": false, "kinetic_energy": "O 75%, Ge 24%"}, {"frequency_cm-1": 208, "symmetry": "Bg", "relative_intensity": null, "raman_active": true, "kinetic_energy": "O 62%, Ge 34%"}, {"frequency_cm-1": 226, "symmetry": "Au (∥ b)", "relative_intensity": 2, "raman_active": false, "kinetic_energy": "O 70%, Ge 26%"}, {"frequency_cm-1": 229, "symmetry": "Bg", "relative_intensity": null, "raman_active": true, "kinetic_energy": "O 64%, Ge 29%"}, {"frequency_cm-1": 248, "symmetry": "Bg", "relative_intensity": null, "raman_active": true, "kinetic_energy": "O 84%"}, {"frequency_cm-1": 261, "symmetry": "Bu (⊥ b)", "relative_intensity": 13, "raman_active": false, "kinetic_energy": "O 89%"}, {"frequency_cm-1": 261, "symmetry": "Au (∥ b)", "relative_intensity": 1, "raman_active": false, "kinetic_energy": "Ge 51%, O 49%"}, {"frequency_cm-1": 286, "symmetry": "Ag", "relative_intensity": null, "raman_active": true, "kinetic_energy": "O 77%, Ge 19%"}, {"frequency_cm-1": 291, "symmetry": "Bg", "relative_intensity": null, "raman_active": true, "kinetic_energy": "O 79%"}, {"frequency_cm-1": 291, "symmetry": "Ag", "relative_intensity": null, "raman_active": true, "kinetic_energy": "O 56%, Ge 38%"}, {"frequency_cm-1": 309, "symmetry": "Bu (⊥ b)", "relative_intensity": 14, "raman_active": false, "kinetic_energy": "O 68%, Hf 17%, Ge 16%"}, {"frequency_cm-1": 311, "symmetry": "Au (∥ b)", "relative_intensity": 13, "raman_active": false, "kinetic_energy": "O 62%, Ge 35%"}, {"frequency_cm-1": 315, "symmetry": "Ag", "relative_intensity": null, "raman_active": true, "kinetic_energy": "O 89%"}, {"frequency_cm-1": 342, "symmetry": "Au (∥ b)", "relative_intensity": 21, "raman_active": false, "kinetic_energy": "O 73%, Hf 16%"}, {"frequency_cm-1": 345, "symmetry": "Bg", "relative_intensity": null, "raman_active": true, "kinetic_energy": "O 62%, Ge 25%"}, {"frequency_cm-1": 381, "symmetry": "Bu (⊥ b)", "relative_intensity": 49, "raman_active": false, "kinetic_energy": "O 63%, Ge 22%"}, {"frequency_cm-1": 391, "symmetry": "Au (∥ b)", "relative_intensity": 3, "raman_active": false, "kinetic_energy": "O 86%"}, {"frequency_cm-1": 392, "symmetry": "Ag", "relative_intensity": null, "raman_active": true, "kinetic_energy": "O 68%, Ge 25%"}, {"frequency_cm-1": 421, "symmetry": "Bg", "relative_intensity": null, "raman_active": true, "kinetic_energy": "O 69%, Ge 24%"}, {"frequency_cm-1": 468, "symmetry": "Bu (⊥ b)", "relative_intensity": 24, "raman_active": false, "kinetic_energy": "O 76%, Ge 20%"}, {"frequency_cm-1": 484, "symmetry": "Bu (⊥ b)", "relative_intensity": 28, "raman_active": false, "kinetic_energy": "O 69%, Ge 29%"}, {"frequency_cm-1": 487, "symmetry": "Ag", "relative_intensity": null, "raman_active": true, "kinetic_energy": "O 95%"}, {"frequency_cm-1": 497, "symmetry": "Bg", "relative_intensity": null, "raman_active": true, "kinetic_energy": "O 93%"}, {"frequency_cm-1": 528, "symmetry": "Au (∥ b)", "relative_intensity": 0, "raman_active": false, "kinetic_energy": "Ge 52%, O 48%"}, {"frequency_cm-1": 530, "symmetry": "Bg", "relative_intensity": null, "raman_active": true, "kinetic_energy": "Ge 52%, O 48%"}, {"frequency_cm-1": 532, "symmetry": "Ag", "relative_intensity": null, "raman_active": true, "kinetic_energy": "O 73%, Ge 27%"}, {"frequency_cm-1": 539, "symmetry": "Au (∥ b)", "relative_intensity": 48, "raman_active": false, "kinetic_energy": "O 95%"}, {"frequency_cm-1": 672, "symmetry": "Bu (⊥ b)", "relative_intensity": 100, "raman_active": false, "kinetic_energy": "O 88%", "motion": "stretches Ge–O"}, {"frequency_cm-1": 682, "symmetry": "Au (∥ b)", "relative_intensity": 0, "raman_active": false, "kinetic_energy": "O 89%", "motion": "stretches Ge–O"}, {"frequency_cm-1": 728, "symmetry": "Bg", "relative_intensity": null, "raman_active": true, "kinetic_energy": "O 91%", "motion": "stretches Ge–O"}, {"frequency_cm-1": 760, "symmetry": "Ag", "relative_intensity": null, "raman_active": true, "kinetic_energy": "O 90%", "motion": "stretches Ge–O"}, {"frequency_cm-1": 823, "symmetry": "Bg", "relative_intensity": null, "raman_active": true, "kinetic_energy": "O 90%", "motion": "stretches Ge–O"}, {"frequency_cm-1": 872, "symmetry": "Bu (⊥ b)", "relative_intensity": 40, "raman_active": false, "kinetic_energy": "O 92%", "motion": "stretches Ge–O"}, {"frequency_cm-1": 879, "symmetry": "Au (∥ b)", "relative_intensity": 93, "raman_active": false, "kinetic_energy": "O 92%", "motion": "stretches Ge–O"}, {"frequency_cm-1": 880, "symmetry": "Bu (⊥ b)", "relative_intensity": 55, "raman_active": false, "kinetic_energy": "O 90%", "motion": "stretches Ge–O"}, {"frequency_cm-1": 884, "symmetry": "Ag", "relative_intensity": null, "raman_active": true, "kinetic_energy": "O 89%", "motion": "stretches Ge–O"}, {"frequency_cm-1": 922, "symmetry": "Ag", "relative_intensity": null, "raman_active": true, "kinetic_energy": "O 94%", "motion": "stretches Ge–O"}, {"frequency_cm-1": 977, "symmetry": "Au (∥ b)", "relative_intensity": 2, "raman_active": false, "kinetic_energy": "O 97%", "motion": "stretches Ge–O"}, {"frequency_cm-1": 979, "symmetry": "Bg", "relative_intensity": null, "raman_active": true, "kinetic_energy": "O 96%", "motion": "stretches Ge–O"}]}, "structure": {"cell": {"a": 10.187, "b": 9.296, "c": 5.649, "beta": 109.46}, "sites": [["Hf", "4e", 0, 0.107, 0.25], ["Ge", "8f", 0.2012, 0.417, 0.2505], ["O", "8f", 0.1147, 0.0627, 0.6298], ["O", "8f", 0.134, 0.4913, 0.953], ["O", "8f", 0.1456, 0.2405, 0.2303]], "relaxed_in": "r²SCAN", "starting_structure": "a calculated one from the Alexandria database"}, "ground_state": {"method": "r²SCAN", "program": "dft", "energy_above_hull_meV_per_atom": 63, "magnetic_order": "none"}, "notes_on_the_results": {"notes": ["The second strongest line, at 879 cm⁻¹, is 93% as strong as the strongest, so a small error could make them change places.", "The Born charges, as means over directions and each element's atoms, are 4.87 for Hf, 3.63 for Ge and −2.02 for O."]}, "run_times": {"this_property": ["r²SCAN DFPT Γ-point phonons, permittivity and Born charges with their ground state (18 atoms, 36 k-points, 36-point k-mesh for the density and further k-points of its own for the field's response): 46 s on 16 vCPUs (AMD EPYC)."]}}